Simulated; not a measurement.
{"formula": "CrNiP", "space_group": "P-62m", "property": "relaxed structure and formation energy", "method": {"name": "r²SCAN", "program": "dft", "known_error": "On magnetic metals in our tests, it missed measured formation enthalpies by 0.08 eV per atom and volumes by 2% on average. Its competing phases and elements may have used any of our builds. Put on one zero, their energies agreed within 0.13 meV per atom in nine of ten, but about one magnetic run in fifty ended in another state."}, "notes": ["A learned potential took the relaxation's first steps, and DFT finished it. No distortion of lower symmetry was looked for, except any that an order of spins or orbitals brings, so the crystal may be unstable against one.", "The hull is built from a list of measured and predicted phases of these elements, in the same method. Most of those were relaxed by a learned potential and then loosely by DFT, which in a few left the potential's cell as it was.", "In our tests the cohesive energies of 22 transition metals missed by 0.4 eV per atom on average, and a compound carries its elements' errors in proportion.", "The states at the Fermi level are averaged over about 0.1 eV.", "A label such as P1 counts that element's sites, in the structure's order.", "A real form can lie above another if it is made at high pressure or temperature. DFT can also misrank two forms, as r²SCAN puts rutile above anatase, and hcp Co above bcc.", "r²SCAN puts the magnetic metals Cr, Fe and Co too low in energy beside many of their compounds, so one that has been made can seem unstable, most of all where that element is among its competing phases. In our tests, the formation energies of CoSb, Co₂P, Zr₂Co, HfCo₂, FeGe, FeSi and Cr₃Si lay about 0.1 to 0.2 eV per atom above measured ones, but those of Pt's alloys with Cr or Fe (CrPt₃, FePt, FePt₃ and Fe₃Pt) lay about as far below.", "r²SCAN can give a metal moments that are too large, or that the real one lacks, and can choose the wrong order.", "r²SCAN's large moments on Cr made several metals' volumes over 5% too large in our tests."], "values": {"formation_energy_eV_per_atom": -0.593, "energy_above_hull_meV_per_atom": 19, "cohesive_energy_eV_per_atom": 4.43, "band_gap_eV": 0.0, "states_at_fermi_level_per_eV_per_atom": 0.24, "unenhanced_sommerfeld_coefficient_mJ_per_K2_per_mol_of_atoms": 0.57, "density_g_per_cm3": 6.57, "volume_Å3_per_atom": 11.94, "magnetic_order": "ferromagnetic", "kind_of_order_is_decided_in_this_method": true, "net_moment_μB_per_formula_unit": 3.04, "dimensions_of_bonding": 3, "is_polar": false, "nearest_neighbours_Å": {"Ni–P": 2.25, "Cr–P": 2.4}, "neighbours": {"Cr": "5 P (1 at 2.40 and 4 at 2.52 Å) and 6 Ni (2 at 2.68 and 4 at 2.74 Å)", "Ni": "4 P (2 at 2.25 and 2 at 2.32 Å), 2 Ni at 2.64 Å and 6 Cr (2 at 2.68 and 4 at 2.74 Å) [NiP₄ tetrahedron, angles 98 to 115°]", "P1": "6 Ni at 2.32 Å and 3 Cr at 2.40 Å [PNi₆Cr₃ tricapped trigonal prism]", "P2": "3 Ni at 2.25 Å and 6 Cr at 2.52 Å [PNi₃Cr₆ tricapped trigonal prism]"}, "shortest_distances_of_other_pairs_Å": {"Cr–Cr": 3.14}, "lowest_mixture_of_other_formulas": [{"formula": "Cr3NiP2", "space_group": "Pmc2_1", "share_of_atoms": 0.667, "formation_energy_eV_per_atom": -0.475, "structure_is_by_analogy": true}, {"formula": "Ni2P", "space_group": "Fm-3m", "share_of_atoms": 0.333, "formation_energy_eV_per_atom": -0.524, "structure_is_from": "Alexandria"}], "energy_above_that_mixture_meV_per_atom": -102}, "measured": ["Measured on CrNiP (Pnma): net moment 0.272 μB/atom (with 9.7% by weight of a second CrNiP phase, at 4.2 K, from an Arrott plot of magnetisation, on a polycrystal).", "Measured on CrNiP (Pnma): saturation moment per atom 0.272 μB (polycrystal, 4.2 K, SQUID magnetometry)."], "structure": {"cell": {"a": 5.953, "c": 3.502}, "sites": [["Cr", "3f", 0.4033, 0, 0], ["Ni", "3g", 0.7441, 0, 0.5], ["P", "1a", 0, 0, 0], ["P", "2d", "1/3", "2/3", 0.5]], "relaxed_in": "r²SCAN", "before_relaxation": {"source": "a calculated one from the Materials Project", "space_group": "P-62m", "cell": {"a": 5.953, "c": 3.505}, "sites": [["Cr", "3f", 0.4032, 0, 0], ["Ni", "3g", 0.7445, 0, 0.5], ["P", "1a", 0, 0, 0], ["P", "2d", "1/3", "2/3", 0.5]]}}, "notes_on_the_results": {"notes": ["Through its 5 P, Cr shares edges with 6 Cr and 6 Ni, and corners with 10 Cr (Cr–P–Cr 120 to 138°) and 6 Ni. Through its 4 P, Ni shares edges with 6 Cr and 2 Ni, and corners with 6 Cr and 10 Ni (Ni–P–Ni 98 to 142°).", "The formation energy is relative to antiferromagnetic bcc Cr, ferromagnetic fcc Ni and black P (measured enthalpies usually start from red P or else from white P, which lies higher).", "The crystal lies 19 meV per atom above another structure of this formula, one from the Materials Project in space group Pnma. That structure has a formation energy of −0.612 eV per atom and 11.8 Å³ per atom, and is listed with 12 atoms in its primitive cell. On its own mesh of k-points, that structure's gap is zero in r²SCAN (a full calculation may find another magnetic order, and a gap that differs by about 1 eV). The Materials Project or the COD lists a sample in that space group.", "The Ni₂P in the mixture lies 33 meV per atom below a measured form, which is in space group P-62m (COD 1537576).", "The relaxed crystal is itself among the listed phases, one from the Materials Project, and the Materials Project or the COD lists a sample in its space group.", "Its electrons could fill whole bands, but these overlap the next by at least 0.74 eV."]}, "run_times": {"relaxation_and_ground_state": ["r²SCAN single point, 8 runs (9 atoms): from 10 s (539 k-points, light settings) to 42 s (1,134 k-points, spin-polarised) on 4 vCPUs (AMD EPYC), summing to 2.8 min.", "r²SCAN single point, 10 runs (spin-polarised): from 14 s (18 atoms, 294 k-points, light settings) to 73 s (18 atoms, 567 k-points) on 16 vCPUs, summing to 5.3 min.", "r²SCAN relaxation, 4 runs (spin-polarised): from 14 s (9 atoms, 539 k-points, 5 steps) to 39 s (18 atoms, 192 k-points, 6 steps) on 16 vCPUs (AMD EPYC), summing to 1.9 min.", "r²SCAN single point with band energies (9 atoms, 1,134 k-points, bands at 184 k-points, spin-polarised): 21 s on 16 vCPUs (AMD EPYC).", "Together these used 2.2 vCPU-hours."]}}